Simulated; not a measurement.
{"formula": "EuBi2O4Br", "space_group": "P4/mmm", "property": "surface energy and band edges", "of": {"face": "(0 0 1)", "termination": "half a plane of Br, with Bi at 2.14 Å beneath it as cut"}, "method": {"name": "r²SCAN on a slab, with HSE06 for the band edges that are marked so", "program": "dft", "known_error": "Magnets with a gap are untested, and on ten faces of other crystals ionisation energies were on average 0.8 eV too low in r²SCAN and 0.4 eV off in HSE06, and up to 1.7 and 1.1 too low."}, "notes": ["The slab was started in the crystal's magnetic order, and no other was tried at the face.", "Its f electrons can settle in other orbitals than the crystal's, which isn't checked directly. In our tests that moved a metal's surface energy by about 0.1 J/m², and made an oxide's far too high.", "The moments are sizes, for each element's outermost atoms, however deep those lie. Each is within a sphere whose radius is about 0.4 of its atom's shortest bond, so a change in that bond at the face changes the value by that alone.", "The cut leaves half of one plane on each side, and a face that ends in a whole plane can have very different values.", "The cut breaks 26.2 Bi–Br (3.49 Å) bonds per nm², for the two new faces together.", "The slab's atoms weren't shaken in DFT, so any distortion that orders the orbitals at the face may have been missed. In our tests with a U on six faces whose ions have a choice of orbitals, shaking lowered two surface energies, by 12 and 23%.", "The slab is bare and stoichiometric. A learned potential (PET-OMat) chose its cut and starting positions, from which r²SCAN relaxed it, with its middle held. A reconstruction may have been missed.", "The remaining notes are on the crystal's structure and ground state.", "r²SCAN puts Eu's filled 4f levels too high, which narrows the gap of a compound of divalent Eu or closes it, and its volume can be 5% too small. It also binds trivalent Eu too weakly, by about 0.6 eV for each Eu atom beyond its usual error, in our test against measurement.", "Beside the open 4f shell of trivalent Ce, Eu or Yb, the gap in r²SCAN usually opens at the 4f levels, and was 4 to 8 times too narrow in our tests on five oxides.", "r²SCAN can choose the wrong magnetic order, or give one to a crystal that really has none."], "caution": "The crystal's structure or ground state is in some doubt; see the notes after the results.", "structure": {"cell": {"a": 3.911, "c": 9.298}, "sites": [["Eu", "1a", 0, 0, 0], ["Bi", "2h", 0.5, 0.5, 0.2702], ["O", "4i", 0, 0.5, 0.1534], ["Br", "1b", 0, 0, 0.5]], "relaxed_in": "r²SCAN", "starting_structure": "a measured one from the Crystallography Open Database", "slab": {"atoms": 96, "thickness_A": 27.9, "surface_cell": {"a": 7.82, "b": 7.82, "gamma": 90.0}}}, "values": {"surface_energy_J_per_m2": 0.36, "ionisation_energy_eV": 6.84, "electron_affinity_eV": 6.11, "ionisation_energy_hse06_eV": 7.43, "electron_affinity_hse06_eV": 5.2, "gap_at_face_eV": 0.73, "tensile_surface_stress_averaged_over_directions_N_per_m": 0.3, "outer_atoms_move_out_from_slab_middle_A": {"Br": -0.27}, "moment_within_spheres_of_topmost_atoms_μB": {"Eu": 6.0}, "their_moment_within_spheres_in_the_crystal_μB": {"Eu": 6.0}}, "ground_state": {"method": "r²SCAN", "program": "dft", "energy_above_hull_meV_per_atom": 0, "magnetic_order": "antiferromagnetic"}, "notes_on_the_results": {"notes": ["The values leave out spin–orbit coupling, which takes the crystal's gap from 0.73 to 0.73 eV, and can move both band edges.", "The remaining notes are on the crystal's structure and ground state.", "Its Eu has a moment of about 6 μB, which marks it as trivalent, or nearly so. The real trivalent ion has no moment in its ground state, since its orbital moment, which is left out here, cancels its spin. r²SCAN also puts its one empty majority-spin 4f level at or just above the Fermi level, which closes any real gap or makes it far too narrow."]}, "run_times": {"this_property": ["The learned potential PET-OMat, first guess at the structure, which DFT may not use (16 atoms): 8 s on 4 vCPUs (AMD EPYC).", "The learned potential PET-OMat, screening and relaxations of candidate slabs, 3 runs (at most 96 atoms): from 48 s (1 face) to 4.8 min (13 faces) on 16 vCPUs, summing to 7.3 min.", "r²SCAN relaxation in a fixed cell, 6 runs (spin-polarised, cell with vacuum): from 48 s (96 atoms, 9 k-points, 2 steps) to 4.0 min (144 atoms, 4 k-points, 6 steps) on 16 vCPUs (AMD EPYC), summing to 12 min.", "r²SCAN single point, 12 runs (spin-polarised): from 21 s (32 atoms, 4×4×4 k-mesh) to 4.5 min (144 atoms, 6 k-points, cell with vacuum) on 16 vCPUs, summing to 18 min.", "r²SCAN single point with band energies, 3 runs (spin-polarised, cell with vacuum): from 3.0 min (96 atoms, 16 k-points, bands at 16 k-points) to 9.8 min (144 atoms, 6 k-points, bands at 14 k-points) on 16 vCPUs, summing to 16 min.", "r²SCAN single point with band energies, 2 runs (16 atoms, bands at 1 k-point, spin-polarised): 16 s (32 k-points) and 22 s (64 k-points) on 4 vCPUs (AMD EPYC).", "HSE06 single point with band energies (16 atoms, 32 k-points, bands at 3 k-points, spin-polarised): 30 s on 16 vCPUs (AMD EPYC).", "HSE06 single point, 3 runs (spin-polarised, cell with vacuum): from 12 min (64 atoms, 9 k-points) to 19 min (96 atoms, 4 k-points) on 16 vCPUs (AMD EPYC), summing to 49 min.", "Together these used 27 vCPU-hours.", "These runs were for 3 cuts of its faces together."]}}